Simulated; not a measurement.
{"formula": "CaRuO3", "space_group": "Pnma", "property": "lattice thermal conductivity", "of": {"temperature_K": 300}, "method": {"name": "the phonons' Boltzmann equation with three-phonon, four-phonon and isotope scattering but none by electrons or spins, and wave-like tunnelling between branches, on forces from r²SCAN", "program": "The DFT code, phono3py 4.13 and FourPhonon 1.3, with our own scripts for the force constants", "known_error": "In our test on six metals, against the lattice's part in published calculations that have the electrons' scattering, three came within 15% and three were about 2 to 4 times too high, and four carbides and nitrides that we checked for their high values were 4 to 9 times too high."}, "notes": ["The conductivity is a mean over directions, for the perfect lattice as it is at 0 K, whether or not that survives to this temperature.", "The force constants were fitted to the forces in 70 randomly displaced supercells, without the long-range forces of Born charges, which need a gap.", "The forces are those of the ferromagnetic state that was calculated, at 0 K. Heat that the spins carry is left out, and so is their scattering of phonons. That scattering would lower the lattice's part, above all where the spins are disordered.", "In r²SCAN the crystal has no gap, or one of under 0.1 eV. Heat that electrons carry, which is most of a good metal's, is left out, and so is their scattering of phonons. In our test, InAs, InSb and black phosphorus, whose calculated gaps are under 0.1 eV, came within 13% of their measured conductivities. Cu, TiC and θ-TaN came within 15% of the lattice's part in published calculations that have that scattering, but W was 4 times as high. Al was about 2 to 3.5 times as high as published even without it. TiN, HfN, TaC and NbC, which were checked for their high values, were 4 to 9 times as high as published lattice parts.", "The strongest bonds set the cubic forces' share, which says little of a loosely held atom.", "The carriers' medians are weighted by the heat that each mode carries, and that of the free path needn't be the product of the other two. These medians follow whichever modes still carry the heat, so more scattering can raise them.", "Branches are counted from the lowest at each wavevector.", "The phonons' mesh has 315 wavevectors, and a listed mode's share of the heat is that of all its equivalent wavevectors together. The modes nearest Γ also stand for the longer waves that the mesh misses, so their shares, and those of the lowest frequencies, depend on the mesh.", "Tunnelling between branches is in the conductivity, and is left out of the shares of the heat and of the medians. Tunnelling isn't calculated again for any figure in grains, with one isotope or without four-phonon scattering.", "The grains' walls are taken to scatter every phonon.", "The heat capacity and the diffusivity too are the vibrations' alone.", "The supercells' electrons are smeared by 0.2 eV, which weakens any anomaly that comes from the Fermi surface.", "Wavevectors q are in the reciprocal axes of the conventional cell.", "The remaining notes are on the crystal's structure and ground state.", "Without a U, r²SCAN can turn an insulating oxide or halide with moments into a metal.", "r²SCAN can give a metal moments that are too large, or that the real one lacks, and can choose the wrong order."], "caution": "The crystal's structure or ground state is in some doubt; see the notes after the results.", "structure": {"cell": {"a": 5.548, "b": 7.655, "c": 5.337}, "sites": [["Ca", "4c", 0.0599, 0.25, 0.4836], ["Ru", "4a", 0, 0, 0], ["O", "4c", 0.4734, 0.25, 0.5963], ["O", "8d", 0.2023, 0.5481, 0.6975]], "relaxed_in": "r²SCAN", "starting_structure": "a measured one from the Crystallography Open Database"}, "values": {"conductivity_W_per_m_K": 8.7, "conductivity_by_axis_W_per_m_K": {"a": 9.2, "b": 8.8, "c": 8.1}, "isotopically_pure_conductivity_W_per_m_K": 8.8, "conductivity_in_100_nm_grains_W_per_m_K": 6.0, "lattice_thermal_diffusivity_mm2_per_s": 3.0, "isochoric_heat_capacity_MJ_per_m3_K": 2.92, "heat_carriers": {"median_free_path_nm": 33, "median_speed_km_per_s": 3.6, "median_lifetime_ps": 8.4, "percent_of_heat_capacity_that_carries_half_the_heat": 0.91}, "frequency_below_which_heat_is_carried_cm-1": {"50%": 87, "90%": 213}, "percent_of_heat_by_frequency_cm-1": {"0 to 50": 20, "50 to 100": 39, "100 to 150": 22, "150 to 200": 7, "200 to 250": 5, "250 to 300": 2, "over 300": 4}, "percent_of_heat_by_branch": {"1": 24, "2": 20, "3": 27, "4": 4, "5": 4, "6": 1, "7 to 60": 20}, "modes_that_carry_the_most_heat": [{"branch": 3, "at": "q = (1/7, 0, 0)", "equivalent_wavevectors": 2, "frequency_cm-1": 64, "speed_km_per_s": 7.2, "lifetime_ps": 24, "percent_of_heat": 3.5}, {"branch": 3, "at": "q = (0, 0, 1/9)", "equivalent_wavevectors": 2, "frequency_cm-1": 49, "speed_km_per_s": 6.9, "lifetime_ps": 34, "percent_of_heat": 3.4}, {"branch": 3, "at": "q = (1/7, 1/5, 1/9)", "equivalent_wavevectors": 8, "frequency_cm-1": 104, "speed_km_per_s": 6.8, "lifetime_ps": 8.4, "percent_of_heat": 3.1}, {"branch": 3, "at": "q = (1/7, 1/5, 0)", "equivalent_wavevectors": 4, "frequency_cm-1": 91, "speed_km_per_s": 7.1, "lifetime_ps": 13, "percent_of_heat": 3.0}, {"branch": 3, "at": "q = (1/7, 0, 1/9)", "equivalent_wavevectors": 4, "frequency_cm-1": 85, "speed_km_per_s": 7.1, "lifetime_ps": 12, "percent_of_heat": 2.8}, {"branch": 3, "at": "q = (0, 1/5, 0)", "equivalent_wavevectors": 2, "frequency_cm-1": 68, "speed_km_per_s": 7.4, "lifetime_ps": 18, "percent_of_heat": 2.8}, {"branch": 3, "at": "q = (0, 1/5, 1/9)", "equivalent_wavevectors": 4, "frequency_cm-1": 80, "speed_km_per_s": 6.9, "lifetime_ps": 12, "percent_of_heat": 2.5}, {"branch": 1, "at": "q = (0, 1/5, 1/9)", "equivalent_wavevectors": 4, "frequency_cm-1": 46, "speed_km_per_s": 4.0, "lifetime_ps": 28, "percent_of_heat": 1.9}], "heat_capacity_weighted_anharmonic_linewidth_percent_of_frequency": 1.4, "cubic_forces_at_classical_thermal_displacements_percent_of_harmonic": 17, "four_phonon_percent_of_heat_carrying_phonons_scattering": 8, "tunnelling_percent_of_conductivity": 5}, "ground_state": {"method": "r²SCAN", "program": "dft", "energy_above_hull_meV_per_atom": 0, "magnetic_order": "ferromagnetic"}, "notes_on_the_results": {"notes": ["The conductivity would be 9% higher without four-phonon scattering, and unchanged in the relaxation-time approximation.", "Our own correction for the longest sound waves, which phono3py's mesh samples poorly, gives 14% of the conductivity.", "A separate calculation of its harmonic spectrum, by frozen waves, found no imaginary mode at its own wavevectors.", "The remaining notes are on the crystal's structure and ground state.", "The ground state leaves out spin–orbit coupling, which is strong on Ru, and can change or remove the moments, and with them the order and any gap."]}, "run_times": {"this_property": ["Drawing of randomly displaced supercells: 2 s on 4 vCPUs (AMD EPYC).", "r²SCAN single point, 74 runs (spin-polarised): from 55 s (60 atoms, 30 k-points) to 5.2 min (100 atoms, 48 k-points) on 16 vCPUs (AMD EPYC), summing to 2.5 h.", "phono3py and FourPhonon, phonon Boltzmann transport with three-phonon scattering and randomly sampled four-phonon processes, after a fit of force constants to given forces (20 atoms, 315 three-phonon q-points): 7.4 min on 16 vCPUs (AMD EPYC).", "Together these used 43 vCPU-hours."]}}